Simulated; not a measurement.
{"formula": "LaCu9Ag2", "space_group": "R-3m", "property": "plasma frequency and Fermi velocity", "method": {"name": "r²SCAN", "program": "The DFT code and BoltzTraP2 26.3.1", "known_error": "In our tests on 28 metals, its plasma frequencies missed the measured ones by 13% in the median and were mostly too high, most of all in the magnets Fe and FeSn, at 1.7 and 2.6 times the measured."}, "notes": ["BoltzTraP2 interpolated the bands from 968 irreducible k-points. The sums over the Fermi surface are at 300 K, without spin–orbit coupling. The plasma frequency is Drude's, unscreened. All electrons are taken to have one mean free path λ, which isn't calculated. Correlations that make electrons heavier are left out."], "structure": {"cell": {"a": 5.014, "c": 23.823}, "sites": [["La", "3a", 0, 0, 0], ["Cu", "3b", 0, 0, 0.5], ["Cu", "6c", 0, 0, 0.3334], ["Cu", "18h", 0.1651, 0.8349, 0.2475], ["Ag", "6c", 0, 0, 0.1464]], "relaxed_in": "r²SCAN", "starting_structure": "a calculated one from the Alexandria database"}, "values": {"plasma_frequency_eV": 4.18, "rms_fermi_velocity_1e5_m_per_s": 5.13, "resistivity_times_mean_free_path_1e-16_ohm_m2": 15.6, "lowest_plasma_frequency_eV": 3.94, "highest_plasma_frequency_eV": 4.64, "resistivity_times_mean_free_path_along_best_axis_1e-16_ohm_m2": 13.8, "resistivity_times_mean_free_path_along_worst_axis_1e-16_ohm_m2": 16.8}, "ground_state": {"method": "r²SCAN", "program": "dft", "energy_above_hull_meV_per_atom": 30, "magnetic_order": "none"}, "notes_on_the_results": {"notes": ["The plasma frequency is 3.94 eV in the ab plane and 4.64 along c, with a root mean square of 4.18. On their own k-mesh, these sums have 0.37 states per eV and atom at the Fermi level.", "The resistivity times λ is 16.8 × 10⁻¹⁶ Ω m² in the ab plane and 13.8 along c, with a harmonic mean of 15.6."]}, "run_times": {"this_property": ["r²SCAN single point with band energies (12 atoms, 256 k-points, bands at 58 k-points): 20 s on 4 vCPUs (AMD EPYC).", "r²SCAN single point with band energies, 7 runs (12 atoms, 256 k-points): from 12 s (bands at 132 k-points) to 24 s (bands at 320 k-points) on 16 vCPUs (AMD EPYC), summing to 2.2 min.", "BoltzTraP2, band interpolation and Boltzmann transport, 4 runs (12 atoms, 5 bands): from 5 s (396 irreducible k-points) to 12 s (968 irreducible k-points) on 4 vCPUs (AMD EPYC), summing to 29 s.", "Together these used 39 vCPU-minutes."]}}